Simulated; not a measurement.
{"formula": "ScHf2InC", "space_group": "P4/mmm", "property": "Bader charges", "method": {"name": "r²SCAN, with Bader's analysis of the density", "program": "our DFT code", "known_error": "In our tests on over 100 crystals, our DFT code's and VASP's mean charges of an element differed by 0.01 e in the median, and by about 0.3 e at most, in perchlorates, where our DFT code's match a calculation with all the electrons."}, "notes": ["A Bader charge is not an oxidation state: in a salt it's usually smaller, and in an alloy it also counts how the atoms share the space.", "Our own script averages the atoms' charges, and gives any maximum of the density on a bond between two like atoms of a non-metal or metalloid to those atoms.", "Electrons between the atoms, as in an electride, count as an atom's unless the density has a maximum there.", "The values leave out spin–orbit coupling."], "values": {"mean_charges_e": {"Sc": 1.5, "Hf": 1.32, "In": -1.71, "C": -2.43}, "mean_basin_volumes_Å3": {"Sc": 11.2, "Hf": 16.6, "In": 31.8, "C": 15.4}}, "structure": {"cell": {"a": 4.5, "c": 4.521}, "sites": [["Sc", "1a", 0, 0, 0], ["Hf", "2e", 0, 0.5, 0.5], ["In", "1c", 0.5, 0.5, 0], ["C", "1b", 0, 0, 0.5]], "relaxed_in": "r²SCAN", "starting_structure": "a calculated one from the Alexandria database"}, "ground_state": {"method": "r²SCAN", "program": "our DFT code", "energy_above_hull_meV_per_atom": 62, "magnetic_order": "none"}, "run_times": {"this_property": ["Our DFT code, r²SCAN single point with Bader charges (5 atoms, 972 k-points): 14 s on 4 vCPUs (AMD EPYC)."]}}